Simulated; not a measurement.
{"formula": "Ba2CrWO6", "space_group": "I4/mmm", "property": "magnetic ground state among collinear orders", "method": {"name": "r²SCAN+U (U = 1 eV on Cr and 3 eV on W)", "program": "dft", "known_error": "On oxides and halides with a U in our tests, it told rightly whether a magnet has a net moment or is an antiferromagnet in 158 of 184, missed measured ordered moments by 0.3 μB on average, and gave an order to 10 of 11 that really have none. Its competing phases and elements may have used one too. Put on one zero, their energies agreed within 0.13 meV per atom in nine of ten, but about one magnetic run in fifty ended in another state."}, "notes": ["The moments are spins alone, and a site's is that within a sphere whose radius is about 0.4 of its atom's shortest bond.", "The values with spin–orbit coupling rest on a further run, with no atom moved and the spins started along c. All the others leave it out.", "In our tests on oxides, the gap in r²SCAN with a U missed measured ones by 0.5 eV on average, and was about as often too wide as too narrow."], "caution": "Some of these results are doubtful; see the notes after them.", "values": {"magnetic_order": "antiferromagnetic", "kind_of_order_is_decided_in_this_method": true, "net_moment_μB_per_formula_unit": 0.0, "site_moments_μB": {"Cr": [3.04, -3.04]}, "with_spin_orbit": {"sizes_of_spin_moments_μB": {"Cr": 3.03}}, "without_it_on_the_same_k_points": {"sizes_of_spin_moments_μB": {"Cr": 3.04}}, "list_of_orders": [{"order": "the ground state's order (spins opposed in all of the Cr–Cr pairs at 5.61 Å and half at 5.91 Å)", "energy_meV_per_magnetic_atom": -22}, {"order": "spins opposed in half of the Cr–Cr pairs at 5.61 Å and half at 5.91 Å", "energy_meV_per_magnetic_atom": -15.8}, {"order": "spins opposed in none of the Cr–Cr pairs at 5.61 Å and all at 5.91 Å", "energy_meV_per_magnetic_atom": -12.2}, {"order": "parallel spins", "energy_meV_per_magnetic_atom": 0}]}, "structure": {"cell": {"a": 5.611, "c": 8.773}, "sites": [["Ba", "4d", 0, 0.5, 0.25], ["Cr", "2a", 0, 0, 0], ["W", "2b", 0, 0, 0.5], ["O", "4e", 0, 0, 0.2809], ["O", "8h", 0.2566, 0.2566, 0]], "relaxed_in": "r²SCAN+U (U = 1 eV on Cr and 3 eV on W)", "starting_structure": "a calculated one from the Alexandria database"}, "ground_state": {"method": "r²SCAN+U", "program": "dft", "energy_above_hull_meV_per_atom": 55}, "notes_on_the_results": {"notes": ["By their coarse meshes of k-points, the list's energies can be several meV off.", "The lowest calculated mixture of competing phases rests on the fitted energy of W, with which that metal's compounds are usually off by 0.1 eV for each of its atoms, and seldom by over 0.3. Alloys and other metal-rich compounds of W are left out in r²SCAN+U, and one of them might lower the mixture.", "Spins are opposed in all of the Cr–Cr pairs at 5.61 Å and in half at 5.91 Å. The spins form alternating (110) layers, 4.0 Å apart.", "This is the lowest state found from four collinear starts. The list's distances and energies, per Cr, are from rougher runs with fewer k-points, on the structure relaxed from parallel spins. With the full k-points, and relaxed only where that promised a gain, this state lies 21 meV per Cr below parallel spins. Relaxing this order promised next to no gain, so its structure is the one to which the parallel start relaxed.", "The electrons with a U may settle in several states, and this is the lowest that a search found in this cell."]}}